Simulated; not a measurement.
{"series": "Pt through monolayer h-BN with a single B vacancy, under biaxial tension", "what_changes": "the strain", "about": "These values are gathered from the members' own records, and the series may have further members that aren't given here. A pair of members is compared in the methods that have both. The methods disagree on it if two put it in opposite orders, each by more than any stated margin, and it's otherwise too close to tell if one is within that margin. Signs are counted likewise. A percentage is null where the mean size is within the margin. Agreement between methods doesn't show that they're right.", "quantities": [{"quantity": "the barrier for one neutral atom to pass through, from where it lands on the upper face (0 where it falls into the opening; a low one can hide a deep trap, as it leaves out the energy to get away), in eV", "methods_and_checks": ["Plane-wave PAW DFT in our DFT code, on a neutral, free-standing sheet. r²SCAN+rVV10 (in TaS₂ and NbS₂, rev-vdW-DF2) relaxed the minima and paths, which the learned potential PET-MAD-S 1.6 proposed, and the other functionals are single points at its structures. The barriers are unchecked, as we found no measured one for a metal's passage through a known opening. Against related measurements, mostly on supported sheets or bulk crystals, r²SCAN+rVV10 missed two of our marks. Taking a top under the free atom's energy plus 0.3 eV as passable, it gave 4 of 5 reported outcomes (3 of them inferred with DFT's help), but not the only one that was blocked, Au at bilayer silica. For K on graphene it gave a binding 46% (0.46 eV) stronger, and a height just over 7% lower, than those on graphite, against marks of 25% and 7%. It met our marks on 6 bond lengths in graphene's holes (1.2% off on average; 4 are EXAFS fits of N-doped carbon powders) and on adatoms' sites and magnetism (5 of 6 right, but not Co's site). The search can miss a lower path or minimum. A second one, with other random starts and twice the effort, moved 5 of 58 random cases' barriers by over 0.1 eV: one down by 0.4 eV (53%), and four up by 8 to 14%. Another learned potential led DFT to a barrier over 0.1 eV lower in 2 of 27 (by 4 to 5%), and to such a deeper minimum in 1 of 28 (by 7% of its binding). Cells about twice as large moved 10 barriers by 0.05 eV on average (1.5% of their mean, but 45% of the smallest), and their binding energies by up to 7%, though the cases that depend most on the k-mesh weren't among them. In 4 cases VASP, on the same structures, differed by up to 0.02 eV in the barrier (at most 8%) and up to 0.13 eV in the binding energy (29% of that one)."], "members": [{"member": "0%", "note": "In r²SCAN+rVV10 the opening holds the atom 5.4 eV more tightly than the perfect sheet does, so getting away costs more than passing.", "r²SCAN+rVV10": 1.33, "HSE06+rVV10": 1.38, "rev-vdW-DF2": 1.35, "RPBE": 1.45}, {"member": "2%", "note": "In r²SCAN+rVV10 the opening holds the atom 5.3 eV more tightly than the perfect sheet does, so getting away costs more than passing.", "r²SCAN+rVV10": 1.06, "HSE06+rVV10": 1.09, "rev-vdW-DF2": 1.09, "RPBE": 1.2}, {"member": "4%", "note": "In r²SCAN+rVV10 the opening holds the atom 5.3 eV more tightly than the perfect sheet does, so getting away costs more than passing.", "r²SCAN+rVV10": 0.73, "HSE06+rVV10": 0.73, "rev-vdW-DF2": 0.78, "RPBE": 0.91}, {"member": "6%", "note": "In r²SCAN+rVV10 the opening holds the atom 5.4 eV more tightly than the perfect sheet does, so getting away costs more than passing.", "r²SCAN+rVV10": 0.38, "HSE06+rVV10": 0.38, "rev-vdW-DF2": 0.42, "RPBE": 0.51}], "agreement": {"margin": 0.1, "all methods": {"on_each_member's_sign": {"agree": 4, "disagree": 0}, "on_each_pair's_order": {"agree": 6, "disagree": 0}}, "HSE06+rVV10 against r²SCAN+rVV10": {"on_each_member's_sign": {"agree": 4, "disagree": 0}, "on_each_pair's_order": {"agree": 6, "disagree": 0}, "mean_difference": 0.02, "mean_absolute_difference_as_percent_of_the_mean_size": 2.3, "mean_absolute_difference_in_changes_between_members_as_percent_of_their_mean_size": 5.7}, "rev-vdW-DF2 against r²SCAN+rVV10": {"on_each_member's_sign": {"agree": 4, "disagree": 0}, "on_each_pair's_order": {"agree": 6, "disagree": 0}, "mean_difference": 0.035, "mean_absolute_difference_as_percent_of_the_mean_size": 4.0, "mean_absolute_difference_in_changes_between_members_as_percent_of_their_mean_size": 3.1}, "RPBE against r²SCAN+rVV10": {"on_each_member's_sign": {"agree": 4, "disagree": 0}, "on_each_pair's_order": {"agree": 6, "disagree": 0}, "mean_difference": 0.142, "mean_absolute_difference_as_percent_of_the_mean_size": 16.3, "mean_absolute_difference_in_changes_between_members_as_percent_of_their_mean_size": 6.0}}}, {"quantity": "the atom's binding energy in the deepest minimum that was found at the opening with the sheet's atoms in their places, from the free atom (positive where it binds), in eV", "methods_and_checks": ["Plane-wave PAW DFT in our DFT code, on a neutral, free-standing sheet. r²SCAN+rVV10 (in TaS₂ and NbS₂, rev-vdW-DF2) relaxed the minima and paths, which the learned potential PET-MAD-S 1.6 proposed, and the other functionals are single points at its structures. The barriers are unchecked, as we found no measured one for a metal's passage through a known opening. Against related measurements, mostly on supported sheets or bulk crystals, r²SCAN+rVV10 missed two of our marks. Taking a top under the free atom's energy plus 0.3 eV as passable, it gave 4 of 5 reported outcomes (3 of them inferred with DFT's help), but not the only one that was blocked, Au at bilayer silica. For K on graphene it gave a binding 46% (0.46 eV) stronger, and a height just over 7% lower, than those on graphite, against marks of 25% and 7%. It met our marks on 6 bond lengths in graphene's holes (1.2% off on average; 4 are EXAFS fits of N-doped carbon powders) and on adatoms' sites and magnetism (5 of 6 right, but not Co's site). The search can miss a lower path or minimum. A second one, with other random starts and twice the effort, moved 5 of 58 random cases' barriers by over 0.1 eV: one down by 0.4 eV (53%), and four up by 8 to 14%. Another learned potential led DFT to a barrier over 0.1 eV lower in 2 of 27 (by 4 to 5%), and to such a deeper minimum in 1 of 28 (by 7% of its binding). Cells about twice as large moved 10 barriers by 0.05 eV on average (1.5% of their mean, but 45% of the smallest), and their binding energies by up to 7%, though the cases that depend most on the k-mesh weren't among them. In 4 cases VASP, on the same structures, differed by up to 0.02 eV in the barrier (at most 8%) and up to 0.13 eV in the binding energy (29% of that one)."], "members": [{"member": "0%", "r²SCAN+rVV10": 7.12, "HSE06+rVV10": 7.08, "rev-vdW-DF2": 7.26, "RPBE": 6.34}, {"member": "2%", "r²SCAN+rVV10": 7.14, "HSE06+rVV10": 7.11, "rev-vdW-DF2": 7.29, "RPBE": 6.19}, {"member": "4%", "r²SCAN+rVV10": 7.36, "HSE06+rVV10": 7.3, "rev-vdW-DF2": 7.53, "RPBE": 6.36}, {"member": "6%", "r²SCAN+rVV10": 7.58, "HSE06+rVV10": 7.46, "rev-vdW-DF2": 7.76, "RPBE": 6.56}], "agreement": {"margin": 0.1, "all methods": {"on_each_member's_sign": {"agree": 4, "disagree": 0}, "on_each_pair's_order": {"agree": 4, "disagree": 0, "too_close_to_tell": 2}}, "HSE06+rVV10 against r²SCAN+rVV10": {"on_each_member's_sign": {"agree": 4, "disagree": 0}, "on_each_pair's_order": {"agree": 5, "disagree": 0, "too_close_to_tell": 1}, "mean_difference": -0.0625, "mean_absolute_difference_as_percent_of_the_mean_size": 0.9, "mean_absolute_difference_in_changes_between_members_as_percent_of_their_mean_size": 18.1}, "rev-vdW-DF2 against r²SCAN+rVV10": {"on_each_member's_sign": {"agree": 4, "disagree": 0}, "on_each_pair's_order": {"agree": 5, "disagree": 0, "too_close_to_tell": 1}, "mean_difference": 0.16, "mean_absolute_difference_as_percent_of_the_mean_size": 2.2, "mean_absolute_difference_in_changes_between_members_as_percent_of_their_mean_size": 8.7}, "RPBE against r²SCAN+rVV10": {"on_each_member's_sign": {"agree": 4, "disagree": 0}, "on_each_pair's_order": {"agree": 4, "disagree": 0, "too_close_to_tell": 2}, "mean_difference": -0.938, "mean_absolute_difference_as_percent_of_the_mean_size": 12.8, "mean_absolute_difference_in_changes_between_members_as_percent_of_their_mean_size": 48.1}}}]}